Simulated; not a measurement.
{"formula": "Rb6IF12", "space_group": "R-3", "property": "band gap", "method": {"name": "HSE06, without phonons or spin–orbit coupling, but for the values that name the coupling", "program": "dft", "known_error": "We have no test on such magnets, and in our tests on 44 magnetic insulators of 3d metals HSE06 missed the measured gap by 0.7 eV on average."}, "notes": ["That is with the moments along c, and is only an estimate, since a magnet's band edges may be other states in the two methods.", "Coordinates of k are in the reciprocal axes of the conventional cell.", "The remaining notes are on the crystal's structure and ground state.", "r²SCAN can choose the wrong magnetic order, or give one to a crystal that really has none."], "caution": "The crystal's structure or ground state is in some doubt; see the notes after the results.", "structure": {"cell": {"a": 12.046, "c": 11.197}, "sites": [["Rb", "18f", 0.026, 0.2361, 0.6402], ["I", "3a", 0, 0, 0], ["F", "18f", 0.0196, 0.226, 0.3958], ["F", "18f", 0.0226, 0.1466, 0.8987]], "relaxed_in": "r²SCAN", "starting_structure": "a calculated one from the Alexandria database"}, "values": {"band_gap_eV": 0.11, "gap_type": "direct", "valence_top_at": "zone-boundary point k = (0.5, 0.5, 0)", "conduction_bottom_at": "zone-boundary point k = (0.5, 0.5, 0)", "least_direct_gap_eV": 0.11, "band_gap_with_spin_orbit_eV": 0.11, "sizes_of_the_largest_moments_within_atomic_spheres_μB": {"F": 0.17}}, "ground_state": {"method": "r²SCAN", "program": "dft", "energy_above_hull_meV_per_atom": 112, "band_gap_eV": 0.07, "band_gap_with_spin_orbit_eV": 0.07, "magnetic_order": "ferromagnetic", "kind_of_order_is_decided_in_this_method": false}, "notes_on_the_results": {"notes": ["Both edges belong to the minority spin.", "The conduction bands are as low at the zone-boundary point k = (0.5, 0, 0.5), to within 0.01 eV.", "Spin–orbit coupling doesn't change the gap in r²SCAN on this structure, and so is taken not to change HSE06's.", "The coupling changes the ground state's gap by at most a third, and on average narrows its direct gaps by under a third of the least one, so the bands are taken not to be inverted by it.", "The remaining notes are on the crystal's structure and ground state.", "The magnetic order is undecided, since the lowest states are too close to rank with confidence."]}, "run_times": {"this_property": ["HSE06 single point with band energies, 2 runs (19 atoms, 3×3×3 k-mesh, spin-polarised): 77 s (bands at 4 k-points) and 96 s (bands at 9 k-points) on 16 vCPUs (Intel Xeon)."]}}